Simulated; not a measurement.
{"formula": "Li12PuN6", "space_group": "R-3", "property": "band gap", "method": {"name": "HSE06, without phonons or spin–orbit coupling", "program": "dft", "known_error": "We have no test on such magnets, and in our tests on four magnetic dioxides of actinides HSE06 missed the measured gap by 0.3 eV on average."}, "notes": ["Whether the gap is direct is judged in the zone of the magnetic cell, which is twice as large as the crystal's primitive cell and folds its bands.", "Spin–orbit coupling, which is left out, splits the 5f bands of plutonium, and may change this gap markedly.", "The remaining notes are on the crystal's structure and ground state.", "A partly filled 5f shell has several states in r²SCAN, and a calculation can end in one that is up to 0.1 eV per atom above the lowest, with another gap and another ranking of the magnetic orders.", "r²SCAN puts the filled 5f levels of plutonium too high and the empty ones too low, so the real gap may be much wider than r²SCAN's.", "r²SCAN can choose the wrong magnetic order, or give one to a crystal that really has none."], "caution": "The crystal's structure or ground state is in some doubt; see the notes after the results.", "structure": {"cell": {"a": 11.112, "c": 5.559}, "sites": [["Li", "18f", 0.0346, 0.1776, 0.3903], ["Li", "18f", 0.0447, 0.5785, 0.6563], ["Pu", "3a", 0, 0, 0], ["N", "18f", 0.0333, 0.1762, 0.7671]], "relaxed_in": "r²SCAN", "starting_structure": "a guess, made by putting other elements into another crystal's structure, and relaxing or resizing it with learned potentials"}, "values": {"band_gap_eV": 2.16, "gap_type": "indirect", "least_direct_gap_eV": 2.19, "band_gap_with_spin_orbit_eV": null}, "ground_state": {"method": "r²SCAN", "program": "dft", "energy_above_hull_meV_per_atom": 0, "band_gap_eV": 0.87, "band_gap_with_spin_orbit_eV": 0.59, "magnetic_order": "antiferromagnetic"}, "notes_on_the_results": {"notes": ["HSE06 with spin–orbit coupling isn't set up here for magnets. The change that the coupling makes in r²SCAN would leave a gap of 1.88 eV, but what it does to this partly filled shell there needn't hold in HSE06.", "The remaining notes are on the crystal's structure and ground state.", "The ground state's moments on plutonium are the spins alone, without the orbital moments that spin–orbit coupling brings. The real moments on plutonium, and their order, may be quite different, or they may vanish.", "A run with spin–orbit coupling can settle in several states, so it was started both afresh and from the saved density of a run without the coupling. The start from the density gives the values with the coupling, since it ended 113 meV per Pu atom below the fresh start, which had a gap of 0.16 eV. These starts can't rule out a still lower state. Each run that read the density was on the DFT code, and its time includes a repeat of the run that saved it."]}, "run_times": {"this_property": ["HSE06 single point with band energies (38 atoms, 3×3×3 k-mesh, bands at 4 k-points, spin-polarised): 4.3 min on 16 vCPUs (AMD EPYC).", "PBEsol+U single point, 2 runs (38 atoms, 2×2×2 k-mesh, spin-polarised): 13 to 29 s each on 4 vCPUs (Intel Xeon).", "PBEsol+U search for the lowest filling of the orbitals (38 atoms, 2×2×2 k-mesh, spin-polarised, light settings): 4.2 min on 4 vCPUs (Intel Xeon).", "HSE06 single point (38 atoms, 3×3×3 k-mesh, spin-polarised): 4.3 min on 16 vCPUs (Intel Xeon).", "Together these used 2.6 vCPU-hours."]}}